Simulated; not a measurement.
{"formula": "RaGeN2", "space_group": "Cmce", "property": "spin–orbit splittings at the band edges", "method": {"name": "r²SCAN with spin–orbit coupling", "program": "dft", "known_error": "In our tests on 11 semiconductors with no atom heavier than tellurium, r²SCAN's split-off energies were typically 5% under the measured ones (in Carrier and Wei, arXiv:cond-mat/0403409), while its gaps are usually too narrow, and its spin splittings have had only one test against measurement (Sakano et al., arXiv:1205.3005)."}, "notes": ["The bands, and so the gap, were made self-consistent with spin–orbit coupling, with no atom moved.", "The crystal has an inversion, which with time reversal keeps every level twofold, so no band's spins are split.", "Coordinates of k are in the reciprocal axes of the conventional cell.", "The remaining notes are on the crystal's structure and ground state.", "Nearly all the compounds of Ra from which the hull is built are copies of like elements' compounds, so a missing competing phase is likelier than usual.", "The gap in r²SCAN is typically 20 to 30% too narrow, by our tests."], "structure": {"cell": {"a": 5.877, "b": 12.041, "c": 7.902}, "sites": [["Ra", "8f", 0, 0.1686, 0.0695], ["Ge", "8f", 0, 0.0525, 0.6444], ["N", "8e", 0.25, 0.3854, 0.25], ["N", "8f", 0, 0.1005, 0.4131]], "relaxed_in": "r²SCAN", "starting_structure": "a guess, made by putting other elements into another crystal's structure, with its cell estimated from like compounds, by learned potentials and a fit to DFT's volumes"}, "values": {"r²SCAN_gap_without_the_coupling_eV": 2.43, "r²SCAN_gap_with_the_coupling_eV": 2.43, "valence_top_at": "near k = (0.29, 0.99, 0)", "conduction_bottom_at": "Γ", "valence_spin_splitting_meV": 0, "valence_spin_splitting_coefficient_α_eV_Å": 0, "conduction_spin_splitting_meV": 0, "conduction_spin_splitting_coefficient_α_eV_Å": 0}, "ground_state": {"method": "r²SCAN", "program": "dft", "energy_above_hull_meV_per_atom": 0, "magnetic_order": "none"}, "notes_on_the_results": {"notes": ["Without the coupling, neither edge is a threefold level that lies clear of the other bands, so no split-off energy is given."]}, "run_times": {"this_property": ["r²SCAN+SOC single point with band energies (16 atoms, 45 k-points, with a search for the band edges over many further k-points): 11 min on 16 vCPUs (Intel Xeon)."]}}